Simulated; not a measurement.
{"material": "amorphous SiO₂/largely crystalline HfO₂ with an oxide layer of 50% Ge and 50% Zr", "family": "dipole layers between amorphous silica and largely crystalline hafnia", "design": {"dopant": "Ge", "codopant": "Zr", "share": 50}, "added_cations_1e14_per_cm2": {"Ge": 3.63, "Zr": 3.63}, "method": "Learned potentials made this structure. NEP89 quenched the two films, and PET-MAD relaxed them, and then, with every mass set to 25 u, melted the middle of the stack at 5000 K, held it at 3200 K for 4.5 ps, cooled it to 1400 K in 9 ps and then to 100 K, and relaxed it. r²SCAN at 500 eV (PAW, Γ point, dipole correction) then relaxed it for up to 12 steps, towards 0.12 eV/Å. Atoms tagged 0 stayed where the potentials put them, and those tagged 2 moved as one body. The undoped stacks' and crystalline oxides' values were calculated beforehand in the DFT code, with the same PAW files. A threshold shift is the vacuum step of a blank, which is the same stack with a layer of HfO₂, less this stack's.", "check_against_measurements": "This method missed its check: for six elements, differences between mean shifts were 0.32 V off, where 0.25 was allowed and predicting no change gives 0.44. That supports a large change's direction, and not its size. The other quantities are unchecked. No measured shift was compared for Ge. No measured shift was compared for Zr.", "limits": "There is no silicon channel, gate metal or fixed charge, and the layer was put at the interface by hand. The potentials have no explicit long-range electrostatics. PET-MAD's energies favour large dipoles more than r²SCAN's do, so it probably exaggerates differences between layers. The slab's free faces can set its gap. The melt's height is fixed by an assumed volume for each oxide, which the added thickness mostly repeats.", "note": "This is one small glass. Its step scatters from glass to glass by 0.6 to 1.2 V, depending on the layer, so only the mean of many is a prediction. A state's shares are as the DFT code divides it among the atoms, and another division would give other shares.", "zero_of_the_shifts": "The blank only adds HfO₂ to HfO₂, which should shift nothing, yet its vacuum step lies 0.26 ± 0.05 V from that of the stack with no layer, for an unknown cause. So the zero of these shifts is unsure by about that much, and those from the blank were mostly more negative than the measured ones. This layer's mean shift is negative from the blank and positive from the stack with no layer, so the calculation doesn't show which way it moves a threshold.", "threshold_shift_of_all_cells_V": {"mean": -0.046, "standard_error": 0.062, "cells": 127, "mean_from_the_stack_with_no_layer": 0.218}, "r2SCAN": {"vacuum_step_hafnia_less_silica_eV": -1.725, "slab_gap_eV": 4.082, "highest_filled_state_shares": {"Si": 0.0, "O": 0.95, "Hf": 0.05, "Ge": 0.0, "Zr": 0.0}, "lowest_empty_state_shares": {"Si": 0.0, "O": 0.41, "Hf": 0.56, "Ge": 0.01, "Zr": 0.01}, "threshold_shift_V": 0.763, "largest_force_left_eV_per_angstrom": 0.122, "dopants": {"Ge": {"effective_coordination_number": 3.98, "oxygen_bond_angstrom": 1.741, "share_of_its_oxygens_on_Si": 0.33, "share_of_its_oxygens_on_Hf": 0.33}, "Zr": {"effective_coordination_number": 4.51, "oxygen_bond_angstrom": 2.027, "share_of_its_oxygens_on_Si": 0.33, "share_of_its_oxygens_on_Hf": 0.44}}, "Si_O_Si_bridges": 42, "oxygens_on_one_Si": 12, "O_O_bonds": 0}, "structure_from_the_learned_potentials": {"cell_angstrom": [10.5, 10.5, 29.0], "elements": "Si O Si O O Si Si O Si O O O O Si O Si O O O O Si O Si O O Si Si Si O O O O Si O O Si O O O Si O O O Si O Si O O O O O O O Si Si O O O O O O O Si Si Si O Si O O Si O O Hf Hf Hf Hf Hf O O O Hf Hf O Hf Hf O O O O O O Hf O O O O O O Hf Hf O Hf O O O O O O Hf O O O Hf O Hf O Hf Hf O O O O O Hf O Hf O O O O O Hf Hf O Hf Hf O O O O O O O O Ge O O O O Ge Zr O Zr O O O Ge Ge O O O O Zr Zr O O O O", "tags": "111100101001000000000101111000010101001010100010101100110001111111110011222122222111221121121212111112121112121222121121221212121221122121112122111111111111111111111111", "positions_angstrom": [[7.055, 4.748, 9.082], [5.746, 1.906, 11.698], [2.229, 1.207, 13.785], [9.338, 10.358, 12.454], [0.617, 8.298, 5.718], [5.634, 7.336, 8.399], [4.961, 3.027, 10.767], [6.863, 6.361, 8.848], [9.329, 8.791, 15.691], [8.092, 10.269, 7.794], [0.619, 5.64, 5.854], [4.805, 8.0, 9.606], [3.835, 1.949, 5.228], [0.667, 4.243, 6.684], [4.625, 6.351, 7.573], [8.202, 0.136, 6.2], [4.425, 3.103, 7.469], [7.179, 9.641, 5.388], [0.771, 4.534, 8.282], [8.822, 2.155, 8.429], [4.677, 1.736, 8.308], [5.816, 3.954, 9.752], [8.435, 2.931, 7.062], [2.498, 9.538, 9.605], [4.188, 3.973, 11.802], [2.004, 6.823, 11.82], [5.011, 0.572, 12.289], [1.352, 7.004, 6.314], [7.817, 1.752, 6.077], [5.42, 7.312, 5.226], [9.778, 3.491, 6.362], [10.301, 9.029, 10.239], [3.579, 0.453, 5.871], [9.793, 5.799, 12.063], [2.006, 3.444, 6.251], [3.738, 8.897, 10.411], [9.753, 10.49, 5.72], [1.272, 7.04, 7.947], [3.085, 7.976, 11.548], [5.799, 8.831, 5.793], [4.578, 10.07, 11.114], [2.869, 7.014, 5.765], [3.712, 1.058, 13.149], [7.788, 0.97, 8.843], [6.238, 1.427, 8.632], [0.658, 9.84, 6.216], [8.102, 4.782, 10.323], [2.009, 0.063, 5.661], [9.724, 6.468, 9.49], [0.725, 9.852, 7.825], [8.178, 0.416, 10.296], [5.564, 7.768, 15.154], [3.978, 0.544, 7.449], [3.627, 3.347, 6.074], [1.45, 8.874, 13.892], [0.398, 0.777, 10.193], [5.976, 8.555, 7.386], [4.214, 4.76, 5.475], [7.401, 4.099, 7.585], [0.946, 7.695, 12.818], [8.344, 9.128, 14.443], [4.034, 2.097, 9.775], [8.812, 6.181, 10.819], [0.701, 6.004, 9.057], [9.63, 10.42, 10.899], [2.572, 5.763, 12.884], [0.937, 9.912, 9.41], [10.335, 4.624, 14.451], [4.566, 9.791, 5.31], [4.319, 6.324, 5.97], [8.78, 2.421, 13.216], [1.598, 6.132, 10.419], [6.91, 4.136, 22.242], [9.498, 2.383, 23.34], [4.247, 9.385, 23.333], [8.026, 7.657, 18.059], [9.5, 9.382, 23.338], [8.351, 0.636, 23.766], [5.501, 5.884, 21.757], [2.779, 5.885, 21.953], [1.664, 4.136, 22.244], [5.325, 5.915, 19.616], [2.994, 8.774, 14.331], [10.367, 5.815, 19.657], [9.497, 5.882, 23.34], [5.541, 4.139, 23.717], [0.328, 8.466, 15.029], [1.391, 3.942, 20.017], [0.291, 7.638, 23.706], [9.394, 4.0, 19.901], [4.187, 0.338, 19.595], [1.664, 7.636, 22.237], [8.903, 7.324, 16.217], [8.349, 4.136, 23.768], [6.252, 6.742, 17.892], [0.29, 4.131, 23.714], [6.623, 2.204, 18.176], [1.387, 5.852, 18.314], [8.035, 0.768, 17.638], [2.714, 4.076, 18.461], [1.456, 0.644, 20.079], [6.913, 7.631, 22.238], [2.054, 3.993, 16.49], [2.777, 2.388, 21.956], [6.725, 7.608, 20.147], [4.131, 5.43, 17.917], [9.471, 7.845, 19.475], [0.252, 2.378, 21.758], [10.443, 2.281, 19.591], [8.031, 5.882, 21.946], [9.402, 0.471, 19.406], [5.498, 2.394, 21.757], [6.914, 0.636, 22.238], [2.776, 9.386, 21.945], [5.654, 9.377, 19.672], [5.54, 0.637, 23.705], [2.561, 7.473, 18.371], [0.217, 9.444, 19.662], [8.351, 7.629, 23.766], [6.661, 4.259, 19.904], [8.026, 2.387, 21.952], [3.1, 7.639, 23.763], [6.59, 0.64, 20.209], [4.247, 2.387, 23.343], [6.96, 9.497, 18.13], [1.661, 0.635, 22.239], [4.169, 4.133, 19.977], [3.1, 0.634, 23.764], [3.362, 7.248, 16.515], [0.249, 9.387, 21.753], [5.541, 7.636, 23.709], [5.262, 2.304, 19.632], [5.326, 5.796, 16.247], [3.1, 4.139, 23.774], [4.249, 5.886, 23.342], [7.858, 3.972, 18.241], [5.5, 9.381, 21.75], [3.79, 2.354, 18.151], [9.357, 9.689, 17.02], [1.405, 7.643, 20.157], [0.256, 5.881, 21.759], [10.299, 2.131, 15.459], [0.291, 0.631, 23.712], [8.023, 9.383, 21.956], [1.303, 2.494, 16.237], [7.858, 7.379, 11.416], [1.62, 9.266, 18.125], [7.712, 0.965, 15.695], [4.644, 4.872, 14.61], [10.25, 2.968, 13.897], [7.961, 0.626, 13.778], [5.32, 6.57, 12.496], [2.871, 0.499, 18.146], [4.18, 7.745, 19.498], [8.819, 5.77, 18.307], [6.159, 10.26, 13.141], [4.254, 5.262, 12.984], [4.092, 8.595, 15.695], [7.812, 6.372, 13.965], [2.383, 1.302, 15.437], [1.366, 2.5, 13.267], [1.248, 1.916, 17.926], [6.76, 7.735, 13.106], [9.754, 6.368, 13.935], [9.177, 2.493, 17.888], [6.774, 4.557, 16.658], [4.075, 9.876, 16.889], [1.334, 10.394, 13.394]]}, "structure_after_r2SCAN": {"cell_angstrom": [10.5, 10.5, 29.0], "elements": "Si O Si O O Si Si O Si O O O O Si O Si O O O O Si O Si O O Si Si Si O O O O Si O O Si O O O Si O O O Si O Si O O O O O O O Si Si O O O O O O O Si Si Si O Si O O Si O O Hf Hf Hf Hf Hf O O O Hf Hf O Hf Hf O O O O O O Hf O O O O O O Hf Hf O Hf O O O O O O Hf O O O Hf O Hf O Hf Hf O O O O O Hf O Hf O O O O O Hf Hf O Hf Hf O O O O O O O O Ge O O O O Ge Zr O Zr O O O Ge Ge O O O O Zr Zr O O O O", "tags": "111100101001000000000101111000010101001010100010101100110001111111110011222122222111221121121212111112121112121222121121221212121221122121112122111111111111111111111111", "positions_angstrom": [[7.034, 4.742, 9.06], [5.933, 1.797, 11.531], [2.447, 0.911, 13.546], [9.477, 10.212, 12.45], [0.617, 8.298, 5.718], [5.634, 7.336, 8.399], [5.037, 2.915, 10.722], [6.863, 6.361, 8.848], [9.711, 8.436, 15.613], [8.092, 10.269, 7.794], [0.619, 5.64, 5.854], [4.795, 7.94, 9.614], [3.835, 1.949, 5.228], [0.667, 4.243, 6.684], [4.625, 6.351, 7.573], [8.202, 0.136, 6.2], [4.425, 3.103, 7.469], [7.179, 9.641, 5.388], [0.771, 4.534, 8.282], [8.822, 2.155, 8.429], [4.677, 1.736, 8.308], [5.798, 3.946, 9.73], [8.435, 2.931, 7.062], [2.546, 9.52, 9.641], [4.225, 3.756, 11.798], [2.081, 6.661, 11.828], [5.252, 0.491, 12.23], [1.352, 7.004, 6.314], [7.817, 1.752, 6.077], [5.42, 7.312, 5.226], [9.778, 3.491, 6.362], [10.351, 8.975, 10.206], [3.579, 0.453, 5.871], [9.913, 5.473, 11.973], [2.006, 3.444, 6.251], [3.764, 8.838, 10.454], [9.753, 10.49, 5.72], [1.272, 7.04, 7.947], [3.09, 7.88, 11.557], [5.799, 8.831, 5.793], [4.712, 9.924, 11.156], [2.869, 7.014, 5.765], [3.962, 1.052, 13.04], [7.788, 0.97, 8.843], [6.238, 1.427, 8.632], [0.658, 9.84, 6.216], [8.122, 4.681, 10.255], [2.009, 0.063, 5.661], [9.768, 6.42, 9.491], [0.725, 9.852, 7.825], [8.228, 0.379, 10.284], [5.83, 7.364, 15.091], [3.978, 0.544, 7.449], [3.627, 3.347, 6.074], [1.706, 8.686, 13.802], [0.429, 0.739, 10.191], [5.976, 8.555, 7.386], [4.214, 4.76, 5.475], [7.401, 4.099, 7.585], [1.02, 7.421, 12.932], [8.629, 8.643, 14.399], [4.038, 2.025, 9.773], [8.917, 5.993, 10.804], [0.746, 5.983, 9.053], [9.677, 10.355, 10.88], [2.703, 5.593, 12.849], [0.984, 9.885, 9.408], [10.573, 4.299, 14.413], [4.566, 9.791, 5.31], [4.319, 6.324, 5.97], [8.875, 2.141, 13.45], [1.657, 6.045, 10.404], [7.387, 3.383, 22.108], [9.975, 1.63, 23.206], [4.724, 8.632, 23.199], [8.518, 6.992, 17.834], [9.977, 8.629, 23.204], [8.828, -0.117, 23.632], [5.978, 5.131, 21.623], [3.256, 5.132, 21.819], [2.141, 3.383, 22.11], [5.826, 5.222, 19.482], [3.236, 8.423, 14.26], [10.75, 5.151, 19.523], [9.974, 5.128, 23.206], [6.018, 3.385, 23.582], [0.705, 8.78, 15.074], [1.89, 3.133, 19.917], [0.768, 6.885, 23.572], [9.861, 3.359, 19.776], [4.63, -0.373, 19.536], [2.141, 6.883, 22.102], [9.551, 6.825, 15.928], [8.826, 3.383, 23.634], [6.7, 6.126, 17.721], [0.767, 3.378, 23.58], [6.95, 1.574, 18.078], [1.775, 5.101, 18.225], [8.325, 0.039, 17.873], [3.168, 3.389, 18.373], [1.909, -0.116, 19.951], [7.39, 6.878, 22.104], [2.579, 3.298, 16.414], [3.254, 1.635, 21.822], [7.164, 6.859, 20.026], [4.458, 4.906, 17.858], [9.859, 7.112, 19.351], [0.729, 1.625, 21.624], [10.862, 1.604, 19.497], [8.508, 5.129, 21.812], [9.841, -0.242, 19.434], [5.975, 1.641, 21.623], [7.391, -0.117, 22.104], [3.254, 8.633, 21.811], [6.032, 8.595, 19.553], [6.017, -0.116, 23.571], [2.985, 6.7, 18.272], [0.632, 8.703, 19.536], [8.828, 6.875, 23.632], [7.183, 3.64, 19.779], [8.503, 1.634, 21.818], [3.577, 6.886, 23.629], [7.109, -0.11, 19.992], [4.724, 1.634, 23.209], [7.278, 8.71, 18.004], [2.138, -0.118, 22.105], [4.68, 3.427, 19.817], [3.577, -0.119, 23.63], [3.677, 6.686, 16.371], [0.726, 8.634, 21.618], [6.018, 6.883, 23.575], [5.633, 1.548, 19.522], [5.646, 5.258, 16.15], [3.577, 3.386, 23.639], [4.726, 5.133, 23.208], [8.234, 3.303, 18.067], [5.977, 8.628, 21.616], [4.145, 1.624, 18.093], [9.63, 8.931, 17.16], [1.81, 6.897, 20.03], [0.733, 5.128, 21.625], [10.565, 1.84, 15.521], [0.768, -0.122, 23.578], [8.5, 8.63, 21.822], [1.667, 1.888, 16.153], [8.033, 7.175, 11.503], [2.033, 8.511, 18.032], [8.156, 0.285, 15.874], [4.854, 4.554, 14.488], [10.439, 2.633, 13.95], [8.186, 0.284, 13.918], [5.416, 6.364, 12.417], [3.204, -0.198, 18.149], [4.599, 7.045, 19.413], [9.267, 5.082, 18.031], [6.355, 10.217, 13.163], [4.369, 5.059, 12.923], [4.312, 8.107, 15.594], [7.858, 5.89, 13.963], [2.554, 0.722, 15.18], [1.473, 2.166, 13.179], [1.597, 1.195, 17.796], [6.911, 7.381, 13.167], [9.823, 5.958, 13.871], [9.504, 1.753, 17.924], [6.971, 3.876, 16.588], [4.392, 9.346, 16.804], [1.76, 10.055, 12.951]]}, "run_times": ["melt and quench of 2 cells with the learned potential PET-MAD, 64 runs (168 atoms): 2,109 to 6,136 s each on 4 vCPUs (AMD EPYC, Intel Xeon).", "r²SCAN relaxation, 128 runs (168 atoms): 109 to 1,569 s each on 16 vCPUs (AMD EPYC, Intel Xeon).", "HSE06 single point, 4 runs (168 atoms): 424 to 1,477 s each on 16 vCPUs (AMD EPYC, Intel Xeon)."]}